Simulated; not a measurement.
{"formula": "MgPdF6", "space_group": "R-3", "property": "orbital make-up of the electronic states", "method": {"name": "r²SCAN, with Löwdin's projections of the states", "program": "our DFT code", "known_error": "In our tests on 61 crystals, our DFT code and VASP agreed within 0.05 eV on a centre and 1 point on a share nine times in ten, but another choice of orbitals often changes a share by 10 to 60% of itself, and typically moves a centre by 0.1 eV, or by 0.3 for an early metal's d and 0.7 for a metal's p."}, "notes": ["Our DFT code projects the states on free atoms' orbitals, made orthogonal by Löwdin's method, and our own script averages over energy, so counts and shares are approximate.", "A shell's centre is the mean energy of the middle 80% of its filled states, over all its element's atoms, and its marks are the means around their 10% and 90% points. Its count includes its share of the bonds, so a formally empty shell has one too.", "What a shell has below the lowest energy that is counted, as in the 2s bands of N, O and F, is left out, so its count can be short.", "Energies are from the valence-band top, and states are counted down to −12 eV. A shell may have gaps between its marks, so its centre is a mean and needn't be a level. Weight in a distant band can pull a mark far out, and the centre too.", "The shares of the highest filled and the lowest empty state are means over any states that are degenerate with them. Those within 0.3 eV can differ, since a flatter band nearby can outweigh that state.", "The rest of the states lies in shells that aren't named, such as most elements' outer s, or in no orbital, as between the atoms. Most metals' empty p shells aren't projected on, so their neighbours' counts and shares take in part of that weight.", "The remaining notes are on the crystal's structure and ground state.", "In our tests on compounds of Rh, Ir, Pd, Pt or Au with oxygen or a halogen, the gap in r²SCAN was typically 30 to 50% narrower than HSE06's, which may itself be too wide."], "structure": {"cell": {"a": 4.954, "c": 13.546}, "sites": [["Mg", "3a", 0, 0, 0], ["Pd", "3b", 0, 0, 0.5], ["F", "18f", 0.009, 0.3635, 0.2488]], "relaxed_in": "r²SCAN", "starting_structure": "a measured one from the Crystallography Open Database"}, "values": {"filled_shells": {"Pd 4d": {"electrons_per_atom": 7.5, "centre_eV": -3.37, "lower_mark_eV": -6.0, "upper_mark_eV": -0.2}, "F 2p": {"electrons_per_atom": 5.6, "centre_eV": -2.7, "lower_mark_eV": -5.1, "upper_mark_eV": -1.0}}, "shares_within_0.3_eV_of_the_valence_band_top_percent": {"F 2p": 58, "Pd 4d": 40, "the rest": 2}, "shares_within_0.3_eV_of_the_conduction_band_bottom_percent": {"Pd 4d": 51, "F 2p": 44, "the rest": 5}, "shares_of_the_highest_filled_state_percent": {"F 2p": 61, "Pd 4d": 38, "the rest": 1}, "shares_of_the_lowest_empty_state_percent": {"Pd 4d": 51, "F 2p": 41, "the rest": 7}}, "ground_state": {"method": "r²SCAN", "program": "our DFT code", "energy_above_hull_meV_per_atom": 0, "magnetic_order": "none"}, "run_times": {"this_property": ["Our DFT code, r²SCAN single point with density of states (8 atoms, 6×6×6 k-mesh, 14×14×14 k-mesh for the density of states): 7 s on 16 vCPUs (AMD EPYC)."]}}